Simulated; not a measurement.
{"formula": "YSc3O6", "space_group": "Ia-3", "property": "point defect", "of": {"defect": "Y on Sc's site"}, "method": {"name": "r²SCAN supercell at one k-point, searched from several starting structures in PBEsol, corrected for its size, and set against HSE06's band edges, with the energies of the states that are stable or nearly so from a larger supercell of 160 atoms", "program": "VASP 6.6.1, with our DFT code for the band edges and the permittivity, and pydefect 0.10.1 for the correction", "known_error": "This sort of defect wasn't checked systematically, but donors' levels deeper than 0.1 eV were 0.4 eV from measured ones on average, and anion vacancies' 0.6 eV; formation energies were 0.5 eV off for Schottky and Frenkel pairs, nearly all in halides, and a like calculation of neutral oxygen vacancies was 0.8 eV off; those tests had no larger supercell."}, "notes": ["O₂ is taken as no richer than at 1000 K and 1 bar, and all else is at 0 K.", "An electron that might trap itself beside it wasn't sought. Only the nearest neighbours are listed, so longer bonds may be left out. HSE06 often makes so wide a gap too narrow, by a few tenths of an eV or, in the widest, by over 2 eV, so levels may lie further from one edge or both than is given, and one just inside the true gap may be missed. The edges' error also passes into the formation energies of charged states, and of those with a shallow or localised carrier.", "The remaining notes are on the crystal's structure and ground state.", "The gap in r²SCAN is typically 20 to 30% too narrow, by our tests."], "caution": "Some of these results are doubtful; see the notes after them.", "structure": {"cell": {"a": 10.032}, "sites": [["Y", "8a", 0, 0, 0], ["Sc", "24d", 0.2804, 0, 0.25], ["O", "48e", 0.1022, 0.1484, 0.6318]], "relaxed_in": "r²SCAN", "starting_structure": "an ordered model of a disordered alloy, made by putting other elements into a structure from the Materials Project or the Crystallography Open Database and relaxing it with the learned potential PET-OMat"}, "values": {"host_band_gap_eV": 5.41, "stable_charges": [0], "transition_levels": [], "formation_energy_with_fermi_level_at_valence_band_top_eV": {"0": 0.12}, "formation_energy_with_fermi_level_in_mid_gap_eV": 0.12, "growth_for_these_energies": {"favours_the_defect": "most", "chemical_potentials_from_elements_at_0_K_eV": {"Y": -0.05, "Sc": 0.0}, "in_equilibrium_with": ["the phases into which the crystal would decompose, in its place", "solid Sc₂O₃ from the Materials Project", "solid Y₃ScO₆ (structure by analogy)"]}}, "ground_state": {"method": "r²SCAN", "program": "our DFT code", "energy_above_hull_meV_per_atom": 33, "magnetic_order": "none"}, "notes_on_the_results": {"notes": ["Charges from +2 to −2 were calculated, in a supercell of 80 atoms whose images lie 10.0 Å apart. There, at one mean-value k-point, away from Γ, VASP relaxed 27 defect structures with PBEsol, and then, with r²SCAN, the best at each charge that the defect held. A relaxation stops, often at its first step in the second functional, once it is predicted to gain under 4 meV more in the first or 8 meV in the second, and that gain is counted. One that runs out of steps may have up to 50 meV left. The size correction (after Kumagai and Oba) uses a static permittivity of 17.1.", "Aligned by the mean electrostatic potential, HSE06's valence-band top lies 0.69 eV below r²SCAN's, and its conduction-band bottom 0.54 eV above r²SCAN's, whose gap is 4.19 eV with the supercell's settings. Unless it is said below, a deep level stays put while those edges move, so its depth changes by that edge's shift.", "With r²SCAN, VASP also relaxed the states that are stable or nearly so in a larger supercell, of 160 atoms whose images lie 14.2 Å apart, and corrected them likewise. That changed their energies by +0.06 eV at +2, +0.01 eV at +1 with the hole trapped, 0.00 eV at +1 with the hole trapped in another way and −0.01 eV at 0. The results include those changes, while the structures, the relaxation that follows a capture and any other state's energy are the first cell's. Counting from the valence-band top, the first cell alone gave (+1/0) at 0.52 eV. Not all of that is settled.", "At a charge of 0, it has 6 O at 2.18 to 2.32 Å, where Sc had 6 O at 2.08 to 2.24 Å. At a charge of +1 the defect has the localised hole. 54% of its orbital is on one O, with 26% in all on two more O nearby. The first O's 3 bonds to Sc, of 2.08 to 2.21 Å, lengthen by between 0.01 and 0.36 Å, and its bond to Y, of 2.23 Å, lengthens by 0.11 Å. The O moves 0.26 Å relative to those neighbours.", "At a charge of +2 it or the atoms near it can rearrange, but the best such structure that was found misses being stable by 0.07 eV where it comes nearest: it has 6 O at 2.20 Å, where Sc had 6 O at 2.08 to 2.24 Å, and 2 O atoms have moved 0.8 Å off their sites, and two O have formed a bond of 1.51 Å.", "These energies put the crystal 33 meV per atom above its competing phases of other formulas, so it is taken as level with them, which narrows the chemical potentials' range or fixes them.", "The following capture's numbers are only for information, and aren't settled, since the energy of one of its two charges isn't. At a charge of +1 the defect can capture an electron from the conduction-band bottom, which frees 4.89 eV. The atoms then move, by 2.1 amu^½ Å in mass-weighted distance, and give 1.18 eV to phonons, so the emission peaks at 3.72 eV. Of that relaxation, 0.32 eV is the correction for the cell's size, mostly for the ions' polarisation beyond it. The motion and its forces are only those within the cell. By the forces that set off that motion, the phonons' mean energy is 54 meV, and so the Huang–Rhys factor is 22. That makes the band 0.59 eV wide at half its height in the cold, and 0.67 eV at 300 K. The two states' parabolas cross 2.9 eV up, which is the classical barrier to capture without light. Any error in HSE06's gap passes into these energies.", "A hole traps itself beside it by 0.52 eV, and in the perfect crystal by 0.48 eV, so the defect hardly binds it, and the energy and levels at a charge of +1 aren't counted.", "These numbers aren't settled, and are only for information. With the Fermi level at the valence-band top, the formation energy came out at −0.33 eV at a charge of +2 and −0.40 eV at +1. A localised carrier's energy is from an orbital of the distorted cell without it, and moves with its band edge from r²SCAN to HSE06. Counted from the valence-band top, the runs put the level (+1/0) at 0.52 eV."]}, "run_times": {"this_property": ["Our DFT code, r²SCAN single point (40 atoms, 3×3×3 k-mesh): 6 s on 16 vCPUs (AMD EPYC).", "Our DFT code, HSE06 single point with band energies (40 atoms, 3×3×3 k-mesh, bands at 4 k-points): 2.9 min on 16 vCPUs (AMD EPYC).", "Our DFT code, r²SCAN single point with band energies (40 atoms, 32 k-points, bands at 4 k-points): 40 s on 4 vCPUs (Intel Xeon Platinum 8259CL).", "Our DFT code, r²SCAN DFPT Γ-point phonons, permittivity and Born charges with their ground state (40 atoms, 3×3×3 k-mesh, further k-points of its own for the field's response): 1.7 min on 16 vCPUs (AMD EPYC).", "pydefect, finite-size charge corrections, 33 runs: 2 to 4 s each on 4 vCPUs (AMD EPYC), summing to 96 s.", "Its runs, timed or not, include those on the perfect crystal, and any on an element, but not those behind its hull of competing phases."]}}